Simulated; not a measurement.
{"series": "Capture at the levels of P_Si–Zr_Si in α-quartz SiO₂", "what_changes": "the charge", "about": "These values are gathered from the members' own records, and the series may have further members that aren't given here. A pair of members is compared in the methods that have both. The methods disagree on it if two put it in opposite orders, each by more than any stated margin, and it's otherwise too close to tell if one is within that margin. Signs are counted likewise. A percentage is null where the mean size is within the margin. Agreement between methods doesn't show that they're right.", "quantities": [{"quantity": "the level above the valence band, in eV", "methods_and_checks": ["DFT, in supercells of 120 to 224 sites, with the screened hybrid HSE06, r²SCAN with 1/ε∞ of exact exchange (DD-r²SCAN), the middle-range hybrid HISS and plain r²SCAN. Each has its own band edges and its own curves, along the line between the two charges' minima. A small v is a vacancy. HSE06's levels passed their lab check, missing 55 measured ones, mostly in Si, Ge and GaN, by 0.13 eV on average (10% of the gap), while HISS's and r²SCAN's failed it. HSE06's differences within a host missed by 0.14 eV, nearly their own mean size, its only three in oxides were about 0.4 eV too shallow, and no gate oxide or silicon nitride was checked."], "members": [{"member": "(+1/0)", "note": "0 is never the stable charge. Its own record has further notes.", "HSE06": 6.3, "DD-r²SCAN": 8.1, "HISS": 7.14, "r²SCAN": 5.26}, {"member": "(0/-1)", "note": "0 is never the stable charge. Its own record has further notes.", "HSE06": 4.83, "DD-r²SCAN": 6.64, "HISS": 5.54, "r²SCAN": 4.0}], "agreement": {"margin": 0.03, "all methods": {"on_each_member's_sign": {"agree": 2, "disagree": 0}, "on_each_pair's_order": {"disagree": 0}}, "DD-r²SCAN against HSE06": {"on_each_member's_sign": {"agree": 2, "disagree": 0}, "on_each_pair's_order": {"disagree": 0}, "mean_difference": 1.8, "mean_absolute_difference_as_percent_of_the_mean_size": 32.4, "mean_absolute_difference_in_changes_between_members_as_percent_of_their_mean_size": 0.7}, "HISS against HSE06": {"on_each_member's_sign": {"agree": 2, "disagree": 0}, "on_each_pair's_order": {"disagree": 0}, "mean_difference": 0.775, "mean_absolute_difference_as_percent_of_the_mean_size": 13.9, "mean_absolute_difference_in_changes_between_members_as_percent_of_their_mean_size": 8.8}, "r²SCAN against HSE06": {"on_each_member's_sign": {"agree": 2, "disagree": 0}, "on_each_pair's_order": {"disagree": 0}, "mean_difference": -0.935, "mean_absolute_difference_as_percent_of_the_mean_size": 16.8, "mean_absolute_difference_in_changes_between_members_as_percent_of_their_mean_size": 14.3}}}, {"quantity": "the mean of the two charges' relaxation energies, in eV", "methods_and_checks": ["DFT, in supercells of 120 to 224 sites, with the screened hybrid HSE06, r²SCAN with 1/ε∞ of exact exchange (DD-r²SCAN), the middle-range hybrid HISS and plain r²SCAN. Each has its own band edges and its own curves, along the line between the two charges' minima. A small v is a vacancy. These missed their lab check: 20 in HSE06, mostly in GaN, were too large by 0.17 eV on average (53% of their mean), as an offset and not a factor, though changes within a host were good to 28%."], "members": [{"member": "(+1/0)", "note": "0 is never the stable charge. Its own record has further notes. HSE06's and r²SCAN's rest on an extended curve.", "DD-r²SCAN": 2.95, "HISS": 2.92}, {"member": "(0/-1)", "note": "0 is never the stable charge. Its own record has further notes.", "HSE06": 2.46, "DD-r²SCAN": 2.71, "HISS": 2.65, "r²SCAN": 2.31}]}, {"quantity": "the classical barrier to capturing an electron, in eV, where the level is in the gap and the curves give one under 2.5", "methods_and_checks": ["DFT, in supercells of 120 to 224 sites, with the screened hybrid HSE06, r²SCAN with 1/ε∞ of exact exchange (DD-r²SCAN), the middle-range hybrid HISS and plain r²SCAN. Each has its own band edges and its own curves, along the line between the two charges' minima. A small v is a vacancy. These missed their lab check: half of 16 in HSE06 were 0.12 to 2.3 eV where the measured activation energy is under 0.09, so a high one doesn't show that the real capture is slow."], "members": [{"member": "(+1/0)", "note": "0 is never the stable charge. Its own record has further notes. HSE06's, DD-r²SCAN's, HISS's and r²SCAN's rest on an extended curve."}, {"member": "(0/-1)", "note": "0 is never the stable charge. Its own record has further notes.", "HSE06": 0.03, "HISS": 0.05, "r²SCAN": 0.0}]}, {"quantity": "the classical barrier to capturing a hole, in eV, where the level is in the gap and the curves give one under 2.5", "methods_and_checks": ["DFT, in supercells of 120 to 224 sites, with the screened hybrid HSE06, r²SCAN with 1/ε∞ of exact exchange (DD-r²SCAN), the middle-range hybrid HISS and plain r²SCAN. Each has its own band edges and its own curves, along the line between the two charges' minima. A small v is a vacancy. These missed their lab check: half of 16 in HSE06 were 0.12 to 2.3 eV where the measured activation energy is under 0.09, so a high one doesn't show that the real capture is slow."], "members": [{"member": "(+1/0)", "note": "0 is never the stable charge. Its own record has further notes."}, {"member": "(0/-1)", "note": "0 is never the stable charge. Its own record has further notes. HSE06's rests on an extended curve."}]}]}